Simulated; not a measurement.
{"formula": "Ca2Ag4InSn3", "space_group": "P-4m2", "property": "optical response and colour of a metal", "method": {"name": "r²SCAN", "program": "dft", "known_error": "In our tests on 21 metals, its reflectance near 633 nm missed the measured one by 4 percentage points in the median, but by 19 to 28 in copper, TiN and AuAl₂, and in an earlier test by 38 in VN."}, "notes": ["The spectrum is that of independent particles, without local fields or spin–orbit coupling. The free electrons' damping isn't calculated, but taken as 0.1 eV. The transitions between bands are smeared by 0.1 eV, and their lifetimes, which would smooth peaks and dips, are left out.", "A reflectance is a flat surface's at normal incidence, and the colour is that of its mirror reflection in daylight. They and ε are means over polarisations. The film is free-standing and has that mean ε, and the sunlight is AM1.5G. The sphere is far smaller than the wavelength, and a value for a range is a mean over photon energy. The dip is the lowest clear local minimum from 390 to 750 nm, and its place is only rough.", "r²SCAN puts the filled d bands of Ag too high, so any transitions from them begin too low, in a true metal by some tenths of an eV.", "The lowest plasmon is taken as the first energy at which ε₁ rises through zero with an ε₂ under 2, or under 5 if that zero is sharp. The strongest peak of energy loss can lie far higher. Over 8 eV ε₁ often grazes zero, so the plasmon can be many eV wide, and another zero could have counted. Its energy hasn't been tested against measurement.", "The remaining notes are on the crystal's structure and ground state.", "r²SCAN puts grey tin, the reference for Sn, about 0.1 eV per atom too far below white tin, the metal (against the real difference in Mehl et al., arXiv:2010.07168). So a metal's formation energy can be about 0.1 eV too high for each Sn atom, as our fit to measured intermetallics also finds, with a wide scatter. That changes its energy above the hull only where elemental Sn is a competing phase."], "structure": {"cell": {"a": 4.441, "c": 12.216}, "sites": [["Ca", "2g", 0, 0.5, 0.2404], ["Ag", "1a", 0, 0, 0], ["Ag", "1b", 0.5, 0.5, 0], ["Ag", "2g", 0, 0.5, 0.6443], ["In", "1c", 0.5, 0.5, 0.5], ["Sn", "1d", 0, 0, 0.5], ["Sn", "2g", 0, 0.5, 0.8628]], "relaxed_in": "r²SCAN", "starting_structure": "a calculated one from the Alexandria database"}, "values": {"unscreened_plasma_energy_of_free_electrons_eV": 4.99, "least_unscreened_plasma_energy_over_polarisations_eV": 4.16, "polarisation_of_plasmon_and_onset": "across c", "lowest_plasmon_eV": 11.18, "interband_onset_eV": null, "reflectance_percent": {"450 nm": 48, "550 nm": 48, "633 nm": 59, "650 nm": 61}, "permittivity_at_633_nm": {"ε1": -6.6, "ε2": 9.9}, "dip_in_reflectance": {"wavelength_nm": 480, "reflectance_percent": 45}, "interband_ε2": {"0.5 eV": 66, "0.75 eV": 40, "1 eV": 26, "1.25 eV": 15, "1.5 eV": 17, "2 eV": 9.2, "3 eV": 12, "5 eV": 5.3}, "plasmonic_quality_−ε1/ε2_at_633_nm": 0.67, "colour_CIELAB": {"L*": 76, "a*": 6, "b*": 3, "C*": 7}, "sunlight_absorbed_by_an_opaque_piece_percent": 36, "daylight_through_a_10_nm_film_percent": 39, "width_of_hyperbolic_range_eV": 0.0, "absorption_of_a_small_sphere_in_water_um2_per_um3": {"400 to 700 nm": 22, "700 to 1350 nm": 6.2}, "mean_interband_ε2_from_800_to_2500_nm": 29}, "ground_state": {"method": "r²SCAN", "program": "dft", "energy_above_hull_meV_per_atom": 56, "magnetic_order": "none"}, "notes_on_the_results": {"notes": ["The free electrons' plasma energy is 4.99 eV (5.4 across c and 4.2 along c). The plasmon is given for light polarised across c, where the crystal conducts best. With the transitions between bands, the lowest plasmon lies at 11.18 eV, where that polarisation's ε₁ rises through zero and ε₂, with the free electrons' part, is 0.84.", "Up to 8 eV, the mean ε₂ of the transitions between bands has a local peak of 12 at 2.8 eV. For light polarised across c, the ε₂ of the transitions between bands is already over 1 at 0.3 eV, the lowest energy that is looked at, so no onset is given. A clear window, in which it stays under 1 just above the plasmon, is looked for only where the plasmon lies under 5 eV.", "At 633 nm, by axis, ε is −9.3 + 9.9i across c and −1.3 + 9.9i along c. Depending on the polarisation, it reflects 67% across c and 45% along c, a contrast of 22 points.", "The absorption of a small sphere of it in water has no strong, clear peak between 0.5 and 5 eV, but rises to 97 μm² per μm³ by 5 eV. The sphere's plasmon needs ε₁ near −3.5 and a small ε₂.", "From 2.08 eV to 2.74 eV, ε₁ is negative for one polarisation and positive for another. But to count as hyperbolic it has to be larger in size than ε₂ in both, and no such range is 0.05 eV wide. Within that stretch it comes nearest at 2.24 eV, where ε is −3.9 + 9.7i across c and 1.9 + 12i along c."]}, "run_times": {"this_property": ["r²SCAN single point with independent-particle optics (10 atoms, 256 k-points, 128-point k-mesh for the optics, 156 bands, k·p interpolation between the k-points): 2.1 min on 4 vCPUs (AMD EPYC)."]}}